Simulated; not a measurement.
{"step": "Ir(acac)3* → Ir(CH3C(O)CC(CH3)O)(acac)2* + H*", "covered_by": "B*, 38 in the cell, or 23.6 a nm²", "abbreviations": {"acac": "acetylacetonate, C5H7O2"}, "face": "Ir(111)", "about": "Part of a network of reactions for the thermal atomic layer deposition of Ir on itself. The slab was cut from the crystal at rev-vdW-DF2's lattice (a = 3.859 Å), and is 11.1 Å thick, with its lowest 67% of atoms held. In rev-vdW-DF2's tests of this slab with Cl, CO and an adatom, a finer k-mesh than the energies' moved an energy of adsorption by up to 0.02 eV (1.0%), a wider cell (where the site was the same) by 0.05 eV (2.3%), and more held layers by 0.06 eV (2.9%), where the percentages are of those energies' mean size.", "method": "Plane-wave PAW DFT in our DFT code. rev-vdW-DF2 made the structures and vibrations, from starts that learned potentials proposed, and r²SCAN+rVV10, optB88-vdW and RPBE are single points on those structures. optB88-vdW is close kin to rev-vdW-DF2, so their agreement shows little. RPBE has no dispersion, so it binds large fragments too weakly, to the slab and to each other. A star marks what is adsorbed. Energies are electronic, with no zero-point energy unless they say so. PET-MAD ran with D3 dispersion. The slab is Ir150, with its lowest 100 atoms held, in a cell of 1.61 nm² by 35 Å, with a dipole correction. Its k-mesh is 2×2 shifted for structures and 3×3 shifted for energies, which are extrapolated from a Gaussian smearing of 0.2 eV. Each energy had a search for lower electronic states. rev-vdW-DF2's also tested for a magnet, and the other methods have spin only where it found one. In a bond or a structure the slab's atoms are marked (s) and the layer's (l), and z is from the slab's highest atom under the layer alone. Atoms count as bonded within 1.22 times the sum of their covalent radii plus 0.1 Å, and hollows of different stacking aren't told apart. Wavenumbers are with the slab held still, so by the reduced mass the stretch of a bond to one of its atoms is too low, by up to about half where that atom is much the lighter. The layer is held still too, so the stretch of a heavy atom's bond to one of its light atoms can be several times too low. The layer serves as the surface. Its atoms stay near their places in the lowest arrangement found in which all touch the slab, and none of the slab's moves by over about 1.8 Å. Each energy is taken against that layer alone. Whatever the equation names is added to the whole layer. Whether such a layer would form, or last at a process's temperature, isn't tested here. Each reactant and product is at its lowest found, in a cell of its own with the whole layer. But Ir(acac)3* was sought by landing the free molecule, so a lower form may lie behind a barrier. A path may pass through such a form, and the values still count from the given one.", "the_layer_alone_in_rev-vdW-DF2": {"copies_by_their_bonds": {"B to 3 Ir": 15, "B to 2 Ir": 12, "B to 1 Ir": 11}, "contacts_of_bonding_length_between_copies": {"B–B": 60}}, "search": "The learned potential PET-MAD began 18 scans and 40 guesses with the bonds half made, and refined the lowest. DFT tried 3 of its lowest paths, and a lower one may exist. Moves between sites are taken to be faster than the step.", "known_errors": ["Against 15 barriers of small molecules on Ru, Rh, Ir and NiAl, derived from measurements (three are those of functionals that match molecular beams, one of them RPBE), the mean absolute error was 0.41 eV (46% of the mean size) in rev-vdW-DF2, 0.50 (55%) in r²SCAN+rVV10, 0.35 (39%) in optB88-vdW and 0.16 (18%) in RPBE. On average rev-vdW-DF2 put the 7 from the gas 0.56 eV (77%) too low, the 5 splittings on the surface 0.29 eV (31%) too low and the 3 recombinations 0.28 eV (22%) too high. In rev-vdW-DF2, 29 differences between them of over 0.2 eV (0.87 on average) were 58% off, and 86% had the right sign. So rev-vdW-DF2 missed our pass mark (0.2 eV and 25%, with differences under 50% off and 85% right in sign). RPBE met it. Trends between faces are barely tested. No measured case had a halogen, a precursor or a large ligand, or was on Mo or a silicide.", "In all 26 whole reactions that were checked against tabulated enthalpies (of metal halides, carbonyls and RuO₄), all four methods put the way from the gaseous precursor to the film too far uphill, by a mean 1.6 to 1.9 eV a molecule (47% to 57% of the mean size). Their spread doesn't show this error, and how it's shared among the steps is unknown.", "That check is of clean faces. Among spectators only two values were checked, water's binding among O on Ru and CO's barrier to burning among O on Rh (with 0.44 of a layer, against the measured 0.5), and the mean absolute error was 0.18 eV (20% of the mean size) in rev-vdW-DF2, 0.33 (37%) in r²SCAN+rVV10, 0.18 (21%) in optB88-vdW and 0.27 (30%) in RPBE. These are too few for a pass.", "A lower arrangement may exist. A fragment that is no step's reactant has seldom had such a start.", "Of 161 random states and tops on covered faces, a search twice as long from another seed found one lower by over 0.1 eV for 29 (18%), by 1.12 eV at most, and only a higher one for 25. It found one for 1 of the 2 that had none.", "In 14 random cases with no spin in the narrower cells, VASP's r²SCAN+rVV10 gave the saddles' heights over their two ends within 0.008 eV of this program's on average (1.0% of their mean size), and 0.04 eV at worst."], "outcome": "The top is a saddle that was converged on DFT's forces, with a negative curvature along its mode. DFT relaxations from its two sides gave the structures before and after it. Those could stop at 0.05 eV/Å, so either may be a shelf and no true minimum.", "top_above_the_reactants_eV": {"covered": {"rev-vdW-DF2": 1.53, "r²SCAN+rVV10": 1.64, "optB88-vdW": 1.63, "RPBE": 1.19, "range": "0.45 eV, 30% of their mean size (0.11 eV without RPBE)"}, "clean": {"rev-vdW-DF2": 0.5, "r²SCAN+rVV10": 0.5, "optB88-vdW": 0.57, "RPBE": 0.55}}, "top_above_the_free_molecule_eV": {"covered": {"rev-vdW-DF2": -0.17, "r²SCAN+rVV10": -0.28, "optB88-vdW": -0.22, "RPBE": 1.23, "range": "1.51 eV, 318% of their mean size (0.11 eV without RPBE)", "signs": "differ, but only by RPBE's"}, "clean": {"rev-vdW-DF2": -1.72, "r²SCAN+rVV10": -2.56, "optB88-vdW": -1.65, "RPBE": 2.08}}, "top_above_the_products_eV": {"covered": {"rev-vdW-DF2": 4.73, "r²SCAN+rVV10": 4.87, "optB88-vdW": 4.77, "RPBE": 2.53, "range": "2.34 eV, 55% of their mean size (0.14 eV without RPBE)"}, "clean": {"rev-vdW-DF2": 1.41, "r²SCAN+rVV10": 1.63, "optB88-vdW": 1.47, "RPBE": 0.48}}, "reaction_energy_eV": {"covered": {"rev-vdW-DF2": -3.2, "r²SCAN+rVV10": -3.23, "optB88-vdW": -3.14, "RPBE": -1.34, "range": "1.89 eV, 69% of their mean size (0.09 eV without RPBE)", "signs": "agree"}, "clean": {"rev-vdW-DF2": -0.91, "r²SCAN+rVV10": -1.14, "optB88-vdW": -0.9, "RPBE": 0.07}}, "rise_of_the_top_from_the_clean_face_eV": {"rev-vdW-DF2": 1.55, "r²SCAN+rVV10": 2.29, "optB88-vdW": 1.44, "RPBE": -0.84, "range": "3.13 eV, 205% of their mean size (0.85 eV without RPBE)", "signs": "differ, but only by RPBE's"}, "rates": {"about": "By transition-state theory, at kT/h over the highest in free energy of the top and the two sides, with no tunnelling, diffusion or count of equivalent paths. Where two fragments meet, a constant is per site, and is to be multiplied by both coverages. The adsorbate's atoms vibrate harmonically on a rigid slab, with imaginary modes and those under 50 cm⁻¹ raised to that, which understates the entropy of what is loosely bound. They leave out the layer's own vibrations and the entropy of its arrangements.", "°C": [200, 300, 400], "forward": {"rev-vdW-DF2_zero_point_change_to_the_top_eV": -0.13, "rev-vdW-DF2_prefactor_over_the_top_at_300_°C_per_s": "7.1e+12", "log10_rate_constant_per_s": {"rev-vdW-DF2": [-2.1, 0.6, 2.4], "r²SCAN+rVV10": [-3.2, -0.4, 1.7], "optB88-vdW": [-3.1, -0.3, 1.7], "RPBE": [1.6, 3.6, 5.0], "range": [4.8, 4.0, 3.3], "range_without_RPBE": [1.1, 1.0, 0.7]}}, "backward": {"rev-vdW-DF2_zero_point_change_to_the_top_eV": -0.01, "rev-vdW-DF2_prefactor_over_the_top_at_300_°C_per_s": "2.1e+15", "log10_rate_constant_per_s": {"rev-vdW-DF2": [-35.1, -26.2, -20.0], "r²SCAN+rVV10": [-36.5, -27.4, -21.0], "optB88-vdW": [-35.4, -26.5, -20.2], "RPBE": [-11.5, -6.8, -3.4], "range": [25.0, 20.6, 17.6], "range_without_RPBE": [1.4, 1.2, 1.0]}}, "from_the_gas": {"about": "Of an ideal gas that is trapped at every collision, and then either leaves or takes this step, on 15 sites a nm².", "collisions_per_site_and_s_at_10_Pa": [3600.0, 3300.0, 3100.0], "log10_chance_per_collision": {"rev-vdW-DF2": [-4.9, -5.3, -5.5], "r²SCAN+rVV10": [-3.9, -4.4, -4.7], "optB88-vdW": [-4.5, -4.9, -5.2], "RPBE": [-19.9, -17.6, -16.0], "range": [16.0, 13.2, 11.3], "range_without_RPBE": [1.0, 0.9, 0.8]}}}, "in_rev-vdW-DF2": {"apart": {"Ir(acac)3*": "C to 1 B", "Ir(CH3C(O)CC(CH3)O)(acac)2*": "Ir to 3 B; O to 1 B (×2); C to 1 B (×2); C to 2 B", "H*": "H to 2 B"}, "along_the_path": {"before": {"eV_against_the_top_on_the_structures_mesh": -1.52, "parting_C22–H23_Å": 1.1, "bonded": "C to 1 B"}, "top": {"eV_against_the_top_on_the_structures_mesh": 0.0, "parting_C22–H23_Å": 1.56, "bonded": "C to 1 B; H to 1 B"}, "after": {"eV_against_the_top_on_the_structures_mesh": -0.67, "parting_C22–H23_Å": 2.33, "bonded": "C to 1 B; H to 2 B"}}, "at_the_top": {"bonds_to_the_slab_Å": {"C22–B(l)": [1.66], "H23–B(l)": [1.3]}, "own_bonds_Å": {"C2–C6": 1.5, "Ir1–O7": 2.01, "C6–O7": 1.29, "C6–C8": 1.41, "C8–C10": 1.4, "C10–C11": 1.5, "Ir1–O15": 2.0, "C10–O15": 1.29, "C16–C20": 1.5, "Ir1–O21": 2.0, "C20–O21": 1.28, "C20–C22": 1.43, "C22–C24": 1.44, "C24–C25": 1.5, "Ir1–O29": 2.0, "C24–O29": 1.28, "C30–C34": 1.5, "Ir1–O35": 2.01, "C34–O35": 1.29, "C34–C36": 1.4, "C36–C38": 1.4, "C38–C39": 1.5, "Ir1–O43": 2.01, "C38–O43": 1.29}, "bader_charge_e": -0.28, "bader_charges_e": {"Ir1": 1.61, "C2": 0.02, "C6": 0.73, "O7": -1.06, "C8": -0.05, "C10": 0.73, "C11": 0.03, "O15": -1.06, "C16": 0.01, "C20": 0.76, "O21": -1.04, "C22": -0.52, "C24": 0.76, "C25": 0.0, "O29": -1.05, "C30": 0.03, "C34": 0.73, "O35": -1.06, "C36": -0.05, "C38": 0.73, "C39": 0.03, "O43": -1.05}, "work_function_eV": {"the_layer_alone": 5.33, "with_it": 4.38}, "wavenumbers_cm-1": "1173i 11 18 23 29 39 48 51 61 66 71 72 77 81 109 127 147 168 172 176 195 196 198 212 219 232 247 258 259 269 278 284 302 314 325 332 372 433 435 450 465 467 473 532 537 538 639 644 647 651 657 667 690 695 718 770 777 833 921 924 930 939 944 946 999 999 1003 1004 1012 1015 1017 1018 1018 1020 1022 1030 1195 1196 1239 1262 1264 1329 1335 1344 1349 1351 1352 1361 1377 1388 1395 1405 1415 1417 1421 1421 1422 1422 1426 1427 1433 1450 1457 1492 1515 1520 1524 1531 1932 2927 2936 2936 2957 2959 2959 2994 2997 3004 3012 3013 3013 3046 3047 3048 3053 3054 3057 3108 3109", "structure_Å": "Ir1 0.00 0.00 7.13; C2 3.60 -0.95 5.03; H3 4.64 -1.02 5.37; H4 3.56 -0.26 4.17; H5 3.26 -1.94 4.67; C6 2.68 -0.45 6.10; O7 1.43 -0.69 5.89; C8 3.21 0.23 7.21; H9 4.30 0.33 7.22; C10 2.53 0.81 8.29; C11 3.29 1.51 9.38; H12 3.02 2.57 9.38; H13 3.00 1.10 10.36; H14 4.38 1.41 9.25; O15 1.25 0.81 8.46; C16 -2.68 -1.13 4.01; H17 -2.20 -1.88 3.36; H18 -3.29 -1.68 4.74; H19 -3.33 -0.51 3.38; C20 -1.65 -0.33 4.74; O21 -1.36 -0.80 5.89; C22 -1.06 0.83 4.14; H23 -1.87 1.68 3.12; C24 -0.35 1.83 4.89; C25 -0.01 3.16 4.29; H26 0.89 3.07 3.66; H27 0.20 3.88 5.09; H28 -0.80 3.56 3.64; O29 0.03 1.72 6.11; C30 -3.13 0.84 9.91; H31 -3.55 0.26 10.75; H32 -3.93 1.07 9.20; H33 -2.75 1.80 10.29; C34 -2.02 0.10 9.21; O35 -1.50 0.76 8.24; C36 -1.67 -1.19 9.63; H37 -2.23 -1.60 10.47; C38 -0.67 -2.03 9.09; C39 -0.45 -3.40 9.67; H40 -0.69 -4.16 8.90; H41 -1.07 -3.58 10.55; H42 0.61 -3.52 9.93; O43 0.10 -1.75 8.10; B(l) -1.01 0.94 2.48"}}, "notes": ["Ir(acac)3* is taken as it lands from the gas, with no full bond from its Ir to the slab. A form with one may be much lower, and may be the one in which it lands on another face.", "Some of the clean face's values are from a cell of another width."], "doubts": ["Some of these results are doubtful; see the notes after them."], "notes_on_the_results": {"doubts": ["Ir(CH3C(O)CC(CH3)O)(acac)2* moves an atom of the slab or the layer by 1.17 Å, so it doesn't simply lie on the face as that was cut."]}, "run_times": ["a search for a fragment's layers with the learned potential PET-MAD (188 atoms): 7,810 s on 16 vCPUs (Intel Xeon).", "anneals by molecular dynamics, and relaxations with a learned potential, and not DFT (188 atoms): 107 s on one shared H100.", "relaxations with a learned potential, and not DFT (188 atoms): 2 s on one shared H100.", "rev-vdW-DF2 relaxation of a slab in our DFT code, 5 runs (188 atoms): 295 to 566 s each on 16 vCPUs (AMD EPYC, Intel Xeon).", "a run of our DFT code that needed more memory, 2 runs (188 atoms): 240 to 310 s each on 16 vCPUs (AMD EPYC).", "rev-vdW-DF2 single point on a slab in our DFT code, with a search for lower electronic states, 3 runs (188 to 231 atoms): 1,491 to 2,193 s each on 32 vCPUs (Intel Xeon).", "a search for a fragment's poses with the learned potential PET-MAD (231 atoms): 5,893 s on 16 vCPUs (Intel Xeon).", "a search for a step's saddles with the learned potential PET-MAD (231 atoms): 3,135 s on 16 vCPUs (AMD EPYC).", "rev-vdW-DF2 search for a saddle and its ends in our DFT code, with the learned potential PET-MAD choosing the steps (231 atoms): 16,839 s on 32 vCPUs (Intel Xeon).", "r²SCAN+rVV10 single point on a slab in our DFT code, with a search for lower electronic states (188 atoms): 1,121 s on 16 vCPUs (AMD EPYC).", "optB88-vdW single point on a slab in our DFT code, with a search for lower electronic states (188 atoms): 589 s on 16 vCPUs (Intel Xeon).", "RPBE single point on a slab in our DFT code, with a search for lower electronic states (188 atoms): 514 s on 16 vCPUs (Intel Xeon).", "rev-vdW-DF2 single point on a slab in our DFT code, with a search for lower electronic states (188 atoms): 140 s on 16 vCPUs (AMD EPYC).", "r²SCAN+rVV10 single point on a slab in our DFT code, with a search for lower electronic states (231 atoms): 1,104 s on 32 vCPUs (AMD EPYC).", "optB88-vdW single point on a slab in our DFT code, with a search for lower electronic states (231 atoms): 683 s on 32 vCPUs (Intel Xeon).", "RPBE single point on a slab in our DFT code, with a search for lower electronic states (231 atoms): 190 s on 32 vCPUs (Intel Xeon).", "rev-vdW-DF2 force constants of an adsorbate by finite differences in our DFT code, 8 runs (231 atoms): 1,874 to 6,645 s each on 16 vCPUs (AMD EPYC, Intel Xeon)."]}